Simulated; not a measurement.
{"capacitor": "A film of polar (Pca2₁) HfO₂ (001), 8 cation planes thick, at the polar bulk's lattice, between Ta-ended TaC(111) electrodes", "model": "It's a periodic stack at 0 K, which starts as one domain with abrupt, coherent interfaces, though the search may move their outermost anions. One slab of the electrode joins the film's top to the next image's bottom, which shorts the capacitor. The cell's area is 78.5 Å², each plane has 6 of the film's cations, and the electrodes are strained onto it. Unless a change is named, the film starts stoichiometric, with each face ending in half of a plane of O, one for each outermost cation. Polarisation is counted from the cubic fluorite's, with every O kept between its two planes of cations.", "method": "Plane-wave PAW DFT in VASP 6.6.1 at 520 eV, with 2 irreducible k-points, Gaussian smearing of 0.15 eV and no spin. For each face the learned potential PET-MAD proposed structures, from a basin-hopping search of the registry and the outermost atoms' places, at one orientation of the electrode. Where it found several low ones, they were ranked by three DFT steps each, in a film of 6 cation planes whose middle was held as in the bulk. The whole stack's atoms and its third cell vector were then relaxed in r²SCAN+rVV10, with PET-MAD proposing the steps. Every other method is a single point on that structure. A barrier is the distance from the Fermi level to the film's band edge, extrapolated to its outermost cations along the straight line of the electrostatic potential at its middle's atoms, whose slope is the field. In a polar (001) fluorite that line is fitted with a tail from each face, which falls to 31% a plane, so its field is the one that the middle would have without the faces' distortions. r²SCAN+rVV10's edges are those of a crystal that repeats the film's middle, on a Γ-centred mesh and without spin–orbit coupling. Each other method's edges are those, moved by its difference from r²SCAN+rVV10 in the bulk. r²SCAN+rVV10, PBEsol, LDA and RPBE, whose gaps are too small, are each self-consistent in the whole stack, as is TASK, whose gap is wider. The values with HSE06's edges keep r²SCAN+rVV10's potential and Fermi level in the stack. The polarisation is the Berry phase of the crystal that repeats the middle, and the displacement field adds the electrons' response to the film's field, by PBEsol's optical permittivity. A layer's offset is null where it lacks a fifth or more of the bulk's anions. A contact is a pair within 1.2 times the sum of its covalent radii, and isn't a bond where anions lie between two metals.", "known_errors": "These ideal interfaces miss our marks against measured ones, which are rough, oxidised and full of defects. Our 52 barriers with HSE06's edges are a mean of 0.6 eV (28%) off, counting three that we couldn't calculate as wholly wrong, and their changes between electrodes 0.47 eV (94%), with 71% of signs right. In GaN the Fermi level always came out too near the valence band, by up to 1.2 eV. In our own tests, HSE06 in the whole stack differed from its edges alone by a mean of 0.15 eV, and by up to 0.7 (25%). An electrode twice as thick moved two stacks' barriers by up to 0.07 eV (3%), and Quantum ESPRESSO matched VASP's PBEsol barriers to a mean of 0.01 eV (under 1%). The barriers' changes on switching also miss our mark. Eight are a mean of 0.7 eV (130%) from measured ones, which is worse than guessing no change. SrRuO₃'s screening length on BaTiO₃ is 2.1 and 3.4 times two measured ones. An electrode twice as thick moved two stacks' changes by 0.05 eV (14 and 10%). Faces of nearly the same energy can have very different barriers, and the search can miss a lower one. Between HfO₂, Hf₀.₅Zr₀.₅O₂ and ZrO₂ on one electrode, beyond the usual shift between those films, 30% of the barriers differed by over 0.25 eV (14% of their mean), and the worst by 2.5 eV, which can reverse the change on switching. So such a difference may come from the face that was found, and not from the film or electrode.", "numerical_checks": "The relaxation took 6 DFT points, and left a largest force of 0.029 eV/Å. With the faces' tails fitted, r²SCAN+rVV10's voltage across the film, as the top's barrier less the bottom's, is 0.83 V, where a plain line gives 0.62. A single point with spin ended with moments of up to 0.23 µB, on Hf, and an energy 0.076 eV a cell lower. A finer k-mesh moves PBEsol's barriers by up to 0.005 eV (0.1% of its gap), and the voltage across the film from 0.773 to 0.768 V (by 1%). Spin moves r²SCAN+rVV10's barriers by up to 0.028 eV (0.6% of its gap), and the voltage across the film from 0.826 to 0.848 V (by 3%).", "the_film's_bulk": {"lattice": "stress-free", "atoms_in_its_cell": 12, "that_cell's_r²SCAN+rVV10_edges_A": [5.221, 5.012, 5.035], "angles_deg": [90.0, 90.0, 90.0], "gaps_eV": {"r²SCAN+rVV10": 4.95, "PBEsol": 4.36, "LDA": 4.28, "RPBE": 4.54, "TASK": 5.82, "HSE06": 6.12}, "the_polar_phase's_r²SCAN+rVV10_polarisation_across_the_film_uC_per_cm2": 54.8, "its_PBEsol_optical_permittivity": 5.0}, "the_electrodes": {"crystal": "rock-salt TaC", "face": "Ta-ended TaC(111)", "r²SCAN+rVV10_bulk_a_b_c_A": [4.454, 4.454, 4.454], "principal_strains_to_fit_the_film_percent": [-4.3, -4.5], "atomic_planes": 7, "atoms_in_its_first_plane": {"Ta": 10}}, "on_switching": {"about": "The downward state is the upward one inverted. Each polarity has its own lowest interfaces, so these include any change in their bonding or registry, which a real electrode may not follow. The effective screening length is ε₀ times the barrier's change over the displacement field's, and is negative where that bonding outweighs the imperfect screening.", "either_electrode": {"electron_barrier_with_the_polarisation_pointing_away_less_towards_it_eV": {"r²SCAN+rVV10": -0.83, "PBEsol": -0.77, "LDA": -0.78, "RPBE": -0.8, "TASK": -0.85, "the_methods_agree_in_sign": "yes", "PBEsol_on_a_finer_k-mesh": -0.77, "r²SCAN+rVV10_with_spin": -0.85}, "r²SCAN+rVV10_effective_screening_length_A": -0.059}}, "polarised_upwards": {"outcome": "It stays polar, with 110% of the bulk's polarisation across its middle.", "between_the_outermost_cation_planes_A": 17.53, "barriers_at_the_bottom_and_top_eV": {"HSE06's edges on r²SCAN+rVV10's line-up": {"for_electrons": [1.74, 2.56], "for_holes": [4.44, 3.61]}, "r²SCAN+rVV10": {"for_electrons": [1.31, 2.14], "for_holes": [3.69, 2.87]}, "PBEsol": {"for_electrons": [1.09, 1.86], "for_holes": [3.33, 2.56]}, "LDA": {"for_electrons": [1.02, 1.8], "for_holes": [3.32, 2.54]}, "RPBE": {"for_electrons": [1.21, 2.01], "for_holes": [3.39, 2.59]}, "TASK": {"for_electrons": [1.75, 2.6], "for_holes": [4.13, 3.28]}, "PBEsol_on_a_finer_k-mesh": {"for_electrons": [1.09, 1.86], "for_holes": [3.33, 2.56]}, "r²SCAN+rVV10_with_spin": {"for_electrons": [1.28, 2.13], "for_holes": [3.72, 2.87]}}, "upward_field_in_the_film_MV_per_cm": {"r²SCAN+rVV10": 4.7, "PBEsol": 4.4, "LDA": 4.4, "RPBE": 4.6, "TASK": 4.9}, "r²SCAN+rVV10_in_the_middle": {"upward_polarisation_of_its_structure_at_no_field_uC_per_cm2": 60.4, "upward_displacement_field_uC_per_cm2": 62.5, "strain_across_the_film_percent": -0.3}, "r²SCAN+rVV10_cation_planes_from_the_bottom": {"height_A": [0.0, 2.48, 5.0, 7.51, 10.03, 12.53, 15.03, 17.53], "cations'_offset_above_their_layer's_anions_A": [null, 0.29, 0.31, 0.31, 0.32, 0.32, 0.32, null], "that_offset_in_the_bulk_A": [0.29, 0.29, 0.29, 0.29, 0.29, 0.29, 0.29, 0.29], "states_at_the_Fermi_level_per_eV_and_cation": [0.31, 0.011, 0.00061, 5.4e-05, 6.3e-05, 0.00092, 0.0093, 0.21], "cations'_mean_Bader_charge_e": [2.32, 2.65, 2.65, 2.65, 2.66, 2.66, 2.65, 2.17]}, "r²SCAN+rVV10_interfaces": {"bottom": {"outermost_cations_to_the_electrode's_first_plane_A": 2.91, "that_plane's_buckling_A": 0.12, "outermost_non-metals'_heights_beyond_those_cations_A": {"O": [1.42, 1.42, 1.5, 1.51, 1.61, 1.61]}, "contacts_from_the_film_to_the_electrode": [{"pair": "O–Ta", "per_nm2": 22.9, "shortest_and_mean_A": [2.1, 2.23]}, {"pair": "Hf–Ta", "per_nm2": 25.5, "shortest_and_mean_A": [3.01, 3.51]}], "Bader_charge_of_the_electrode's_nearer_half_e_per_nm2": 5.23, "outermost_non-metals'_mean_Bader_charges_e": {"O": -1.35}, "search": "PET-MAD relaxed 192 structures, and DFT tried 4. In J/m² over the chosen one they had 0.04, 0.00, 0.12, 0.11 in r²SCAN+rVV10, roughly, and -0.01, 0.00, 0.03, 0.08 on PET-MAD."}, "top": {"outermost_cations_to_the_electrode's_first_plane_A": 2.63, "that_plane's_buckling_A": 0.18, "outermost_non-metals'_heights_beyond_those_cations_A": {"O": [0.38, 0.38, 0.54, 0.56, 0.87, 0.9]}, "contacts_from_the_film_to_the_electrode": [{"pair": "O–Ta", "per_nm2": 10.2, "shortest_and_mean_A": [2.1, 2.22]}, {"pair": "Hf–Ta", "per_nm2": 30.6, "shortest_and_mean_A": [2.92, 3.39]}], "Bader_charge_of_the_electrode's_nearer_half_e_per_nm2": 1.1, "outermost_non-metals'_mean_Bader_charges_e": {"O": -1.32}, "search": "PET-MAD relaxed 192 structures, and DFT tried 4. In J/m² over the chosen one they had 0.00, 0.08, 0.16, 0.15 in r²SCAN+rVV10, roughly, and 0.00, 0.06, 0.09, 0.10 on PET-MAD."}}, "r²SCAN+rVV10_structure": {"formula": "O96Hf48Ta40C30", "cell_A": [[5.221, 0.0, 0.0], [0.0, 15.035, 0.0], [2.514, -0.503, 30.901]], "only_these_atoms_are_printed": "those from 0.7 Å inside the outermost cations' planes to 3.7 Å outside", "atoms_x_y_z_A": "Ta 4.33 10.54 -2.97; Ta 1.72 12.00 -2.96; Ta 4.35 13.47 -2.94; Ta 1.74 9.07 -2.94; Ta 4.35 4.54 -2.90; Ta 1.74 2.99 -2.90; Ta 1.71 6.13 -2.87; Ta 4.35 7.58 -2.87; Ta 4.32 1.38 -2.86; Ta 1.74 14.96 -2.85; O 3.44 12.03 -1.61; O 0.83 10.51 -1.61; O 0.92 7.78 -1.51; O 3.52 14.77 -1.50; O 0.96 13.45 -1.42; O 3.57 9.08 -1.42; Hf 2.47 7.52 -0.08; Hf 5.08 15.02 -0.07; Hf 2.47 2.53 -0.02; Hf 5.09 4.96 -0.02; Hf 5.00 9.96 0.09; Hf 2.39 12.57 0.09; Hf 0.24 12.62 17.47; Hf 2.83 14.94 17.49; Hf 0.02 7.52 17.52; Hf 2.63 4.98 17.53; Hf 2.84 9.83 17.57; Hf 0.22 2.69 17.59; O 1.87 6.82 17.90; O 4.49 5.68 17.91; O 4.21 11.23 18.07; O 1.59 1.30 18.09; O 1.64 11.36 18.40; O 4.25 1.16 18.42; Ta 1.69 6.99 20.06; Ta 4.29 5.50 20.07; Ta 1.62 13.03 20.12; Ta 4.22 14.57 20.14; Ta 4.25 11.54 20.15; Ta 4.25 8.52 20.18; Ta 1.62 1.00 20.18; Ta 1.61 10.07 20.20; Ta 1.62 3.99 20.21; Ta 4.20 2.46 20.24"}}, "run_times": ["r²SCAN+rVV10 relaxation of the film's bulk crystal in VASP (12 atoms): 678 s on 32 vCPUs (AMD EPYC).", "r²SCAN+rVV10, PBEsol, LDA, RPBE, TASK band edges of the film's bulk crystal in VASP (12 atoms): 100 s on 32 vCPUs (AMD EPYC).", "HSE06 band edges of the film's bulk crystal in VASP (12 atoms): 1,671 s on 32 vCPUs (AMD EPYC).", "r²SCAN+rVV10 Berry phases and PBEsol optical permittivity of the film's bulk crystal in VASP (12 atoms): 1,045 s on 32 vCPUs (AMD EPYC).", "r²SCAN+rVV10 relaxation of an electrode's bulk crystal in VASP (8 atoms): 668 s on 16 vCPUs (AMD EPYC).", "search for an interface's structure with the learned potential PET-MAD, 2 runs (142 atoms): 680 to 921 s each on 32 vCPUs (AMD EPYC, Intel Xeon).", "first relaxation of a capacitor with the learned potential PET-MAD, 8 runs (178 to 214 atoms): 20 to 22 s each on 8 vCPUs (AMD EPYC, Intel Xeon).", "r²SCAN+rVV10 relaxation of a capacitor in VASP, with steps from PET-MAD, 8 runs (178 to 214 atoms): 2,228 to 4,708 s each on 32 vCPUs (AMD EPYC, Intel Xeon).", "r²SCAN+rVV10 single point of a capacitor in VASP, with Bader charges by critic2 (214 atoms): 1,238 s on 32 vCPUs (AMD EPYC).", "PBEsol, LDA, RPBE single points of a capacitor in VASP (214 atoms): 1,745 s on 32 vCPUs (AMD EPYC).", "PBEsol single point of a capacitor in VASP (214 atoms): 1,478 s on 32 vCPUs (Intel Xeon).", "r²SCAN+rVV10 single point of a capacitor with spin in VASP (214 atoms): 4,207 s on 32 vCPUs (AMD EPYC).", "TASK single point of a capacitor in VASP (214 atoms): 1,327 s on 32 vCPUs (Intel Xeon).", "r²SCAN+rVV10 band edges and Berry phase of a crystal that repeats the film's middle in VASP (12 atoms): 242 s on 32 vCPUs (AMD EPYC)."]}